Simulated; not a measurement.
{"subject": "ZnTe with Cu on 1.56% of the Zn sites (2.8×10²⁰ cm⁻³)", "series": ["Dopants on 1.56% of the Zn sites of ZnTe (2.8×10²⁰ cm⁻³)", "Cu on Zn in ZnTe"], "host": {"name": "ZnTe", "space_group": "F-43m", "conventional_vectors_ang": {"a": [6.081, 0.0, 0.0], "b": [0.0, 6.081, 0.0], "c": [0.0, 0.0, 6.081]}, "about": "Its lattice was relaxed beforehand in our DFT code, with r²SCAN+rVV10.", "conduction_edge_at": "Γ", "valence_edge_at": "Γ"}, "cell": {"about": "One neutral dopant in a periodic cell with the undoped lattice, so the dopants form an ordered array, all of them substitutional, with no pairs, clusters or compensating defects. It doesn't show whether so much can be dissolved, or how much of it would be active in a real sample. In particular, one neutral dopant can't form a negative DX centre by taking another's electron.", "formula": "Zn63Te64Cu", "nearest_dopants_apart_ang": 17.2, "vectors_ang": [[0.0, 12.163, 12.163], [12.163, 0.0, 12.163], [12.163, 12.163, 0.0]]}, "structure": {"method": "r²SCAN in VASP 6.6.1 (our patched build), on a k-mesh of 3×3×3, through Γ, with our own optimiser. PBEsol first relaxed 6 starts with no symmetry in a cell of 64 atoms: the dopant on its site, with its neighbours moved out or in, with a bond broken in either of two ways, and shaken. r²SCAN then relaxed the lowest few there, each with the symmetry that it nearly had, and the best once more with no symmetry and a bond stretched. The lowest, and up to three others that might be lower at this concentration, were then relaxed in this cell. A form with less symmetry is taken only if it's lower by about 0.03 eV. In r²SCAN, a dopant whose valence differs from the replaced atom's began with a moment, and unless one is given lost it, or was lower without it. A hybrid's own relaxation, which wasn't run, might trap a carrier that this leaves free.", "site": "Zn site, beside 4 Te", "point_group": "-43m", "keeps_the_site's_symmetry": true, "dopant's_move_ang": 0.0, "bonds_ang": ["Te 2.564", "Te 2.564", "Te 2.564", "Te 2.564"], "the_replaced_atom's_bonds_ang": ["Te 2.633", "Te 2.633", "Te 2.633", "Te 2.633"], "atoms_near_the_dopant_ang": ["Cu 0.000 0.000 0.000", "Te 1.480 -1.480 -1.480", "Te -1.480 1.480 -1.480", "Te -1.480 -1.480 1.480", "Te 1.480 1.480 1.480"]}, "lattice_strain": {"method": "r²SCAN in VASP 6.6.1 (our patched build): the doped cell's stress, less the undoped cell's and corrected for the plane waves' cutoff and the forces left on its atoms, over the host's stiffness. This is the strain that would free the cell, to first order, averaged over the dopant's orientations. It includes the free carriers' own effect. The bands below are at the undoped lattice, and the gap's further change is the undoped host's under this strain, in r²SCAN.", "known_error": "Against measured lattices, for 17 dopants in Si, Ge, diamond, GaAs, GaSb and two oxides, the median error in the strain over the dopants' density was 0.25 Å³, or 9%, with every sign right, which passed our check. In those oxides, Nb's in SrTiO₃ was 1% too large, and Sn's in In₂O₃ 37% too small. It has no layered host.", "mean_linear_strain_percent": -0.083, "linear_strain_over_the_dopants'_density_ang3": -2.99, "gap's_further_change_eV": 0.013}, "bands": {"method": "Each method is a self-consistent run in VASP 6.6.1 (our patched build) on the structure above, with a Gaussian smearing of 0.08 eV and no spin–orbit coupling. Our own script unfolds its orbitals by projecting them on the host's Bloch states. A doped cell's band edge is where most of the weight of the host's edge state has gone, so the dopant's own states may lie in the gap beyond it. Where the dopant splits degenerate states, an edge or valley is the mean of those that fold onto one k-point of the cell. Changes are from the same cell with no dopant, and an edge's own shift is against the mean potential at the cores of the host's atoms beyond the dopant's neighbours. A share on an atom is that of the weight within all the atoms' spheres. Carriers count as free where over half of their orbital (or 35%, if that gives a whole number of them) lies on the host's few states nearest the edge, or nearly all on its nearest dozen, and the edge itself holds some. Two filled orbitals that share one such state evenly count as one. The plane waves reach 430 eV, with the PAW files Cu_GW, Te_GW and Zn_GW. The undoped host's Fermi surface for that many carriers comes from fine k-meshes of its primitive cell, in the same method, at 0 K, and gives the rigid bands' values. The unfolded band's shift and slope at 4 pairs of k-points then give the values with the dopant, and those with the same carriers in a uniform background in its place. Those points lie away from the array's Bragg planes, on HSE06's surface for the nearest of 0.5, 1, 2 or 3 carriers in the cell. An ordered array also slows an orbital just by mixing in the host's states that it folds nearby, as a random alloy wouldn't. So the slope is divided by that which the same mixture of up to 14 of the nearest would have in the rigid bands. The Fermi level and the edges keep the array's repulsion between those states, except among nearly level ones, whose mean is taken. The optical mass is ne²/ε₀ωp², with ωp unscreened, so a measured plasma edge lies lower by about √ε∞. It has no enhancement by phonons. None of these functionals has the carriers' dynamical screening, which narrows a real doped crystal's gap, and only the hybrid has part of their exchange. The absorption edge is the lowest vertical transition that the carriers don't block, whether or not it's allowed, with no excitons or band tails. The band that holds no carriers is taken to shift as its edge does. Levels are from the doped cell's valence edge, and their ranges are over the k-points that were run. The dopant's own are the states with over a quarter of their weight on it, within the energies that were looked at. For these levels, an edge that isn't well defined is taken as the undoped cell's, aligned by the potential at the cores, or, in a cell with no free carriers or partly filled band, as its lowest empty level, if that is higher.", "known_error": "The masses missed our check against measured plasma energies: for 10 pairs of host and dopant, HSE06's median error was 32%, and the meta-GGAs' 19 to 34%. In HSE06, Mo in In₂O₃ got no mass, and counts as a miss. P in Ge was within 1%, Sn in In₂O₃ about 10% too light, C in GaAs 45% too heavy, and Nb in SrTiO₃ 65% too light. Two labs' masses for Al in ZnO themselves differ by a factor of 1.8. The rise of the absorption edge, or of the Fermi level over the valence edge, missed our check: for 10 donors in oxides and GaN, HSE06's was always above the measured one, by a median of 0.24 eV, or 82%, and the meta-GGAs' by 0.23 to 0.29 eV. It had the right order in 39 of the 41 pairs of one lab's samples that differ by over 0.05 eV. The gap's narrowing by carriers missed our check: for Si in β-Ga₂O₃ and Zn in GaAs, HSE06 gave only about 12% of that inferred from measurements, and the meta-GGAs about 5%. Which of a dopant's carriers are bound, and its own levels, weren't checked against measurements, and one dopant in a cell can't be a mixture of charge states. Mo on 6.25% of In₂O₃'s In sites has no free electrons here in HSE06, though measured Mo-doped films have 2 to 5×10²⁰ cm⁻³. In our tests on F in ZnO and Al in Si, a cutoff of 620 eV with finer grids moved the meta-GGAs' change of gap, Fermi level and mass by at most 1%. For Al in 54 atoms of Si, a finer k-mesh moved HSE06's by 3%, 1% and under 1%. The array's shape matters. For 147 dopants in two shapes of cell, scaled to one concentration, r²SCAN's change of gap differed by a median of 0.012 eV (28% of it), and for one in ten by over 0.04 eV, or more than its own size. Between two shapes of cell, for 120 donors and acceptors in r²SCAN, the dopant's effect on the Fermi level differed by a median of 0.006 eV (2% of its depth), and for one in ten by over 0.04 eV (9%). Its effect on the mass differed by under 4% of the mass for nine in ten. ", "r²SCAN, a meta-GGA": {"k_mesh": "3×3×3, through Γ", "spin": "It was started with a moment, and lost it.", "outcome": "Each dopant gives 1 free hole to the host's valence band, or 2.8×10²⁰ cm⁻³.", "undoped_gap_eV": 1.861, "gap_change_eV": -0.086, "conduction_edge": {"shift_eV": 0.02, "weight_kept_percent": 99, "on_the_dopant_percent": 0.2}, "valence_edge": {"shift_eV": 0.107, "weight_kept_percent": 80, "on_the_dopant_percent": 11.0, "split_between": [{"shift_eV": -0.247, "weight_percent": 19}, {"shift_eV": 0.107, "weight_percent": 80}]}, "next_valleys": [{"band": "conduction", "at": "L", "from_the_edge_when_undoped_eV": 0.355, "change_eV": -0.001}], "free_holes": {"with_the_dopant": {"fermi_level_below_the_valence_edge_eV": 0.087, "fermi_level_below_the_conduction_edge_eV": 1.862, "optical_mass_in_electron_masses": 0.599, "unscreened_plasma_energy_eV": 0.8}, "undoped_in_a_uniform_background": {"gap_change_eV": 0.005, "fermi_level_below_the_valence_edge_eV": 0.102, "absorption_edge's_rise_eV": 0.184, "optical_mass_in_electron_masses": 0.498, "unscreened_plasma_energy_eV": 0.877}, "undoped_with_rigid_bands": {"fermi_level_below_the_valence_edge_eV": 0.102, "absorption_edge's_rise_eV": 0.179, "optical_mass_in_electron_masses": 0.497, "unscreened_plasma_energy_eV": 0.878, "states_at_the_fermi_level_per_eV_cm3": 4.2e+21}, "rigid_bands'_change_with_spin_orbit_coupling": {"fermi_level's_depth_eV": 0.095, "optical_mass_percent": 7}}, "band_at_the_fermi_surface": {"slope_over_the_undoped_band's": 0.83, "at_each_pair_of_k_points": [0.84, 0.82, 0.83, 0.83], "with_only_the_seven_nearest_put_down_to_the_array": 0.84, "with_the_array's_own_slowing": 0.69, "weight_kept_percent": 69, "on_the_dopant_percent": 14.0, "mostly_in_its_shell": "d", "on_the_replaced_atom_when_undoped_percent": 0.3}, "dopant's_own_levels": [{"shell": "d", "lies": "in the valence band", "mean_eV": -0.38, "range_eV": [-0.43, -0.33], "filled_percent": 100, "on_the_dopant_percent": 31}], "energies_looked_at_eV": [-1.1, 3.6], "notes": ["The mass with the dopant is rough, and may change much with the cell, since the band keeps only 69% of its weight at the sampled k-points."]}, "TASK, a meta-GGA made for band gaps": {"k_mesh": "3×3×3, through Γ", "spin": "It was started with a moment, and lost it.", "outcome": "The dopant mixes so strongly with the host's valence band that its holes are neither clearly free nor clearly bound, so they are given no number, Fermi level or mass.", "undoped_gap_eV": 2.624, "conduction_edge": {"shift_eV": 0.019, "weight_kept_percent": 99, "on_the_dopant_percent": 0.2}, "valence_edge": {"note": "It isn't well defined, since the dopant spreads its weight over levels that lie well apart.", "split_between": [{"shift_eV": -0.238, "weight_percent": 23}, {"shift_eV": 0.126, "weight_percent": 75}]}, "next_valleys": [{"band": "conduction", "at": "L", "from_the_edge_when_undoped_eV": 0.262, "change_eV": -0.001}], "valence_band_at_the_level_that_one_hole_for_each_dopant_would_reach": {"slope_over_the_undoped_band's": 0.78, "at_each_pair_of_k_points": [0.78, 0.75, 0.79, 0.79], "with_only_the_seven_nearest_put_down_to_the_array": 0.79, "with_the_array's_own_slowing": 0.62, "weight_kept_percent": 62, "on_the_dopant_percent": 18.0, "mostly_in_its_shell": "d", "on_the_replaced_atom_when_undoped_percent": 0.3}, "dopant's_own_levels": [{"shell": "d", "lies": "in the valence band", "mean_eV": -0.19, "range_eV": [-0.25, -0.13], "filled_percent": 100, "on_the_dopant_percent": 34}], "energies_looked_at_eV": [-1.0, 4.3]}, "LAK, a meta-GGA made for gaps and bonding": {"k_mesh": "3×3×3, through Γ", "spin": "It was started with a moment, and lost it.", "outcome": "The dopant mixes so strongly with the host's valence band that its holes are neither clearly free nor clearly bound, so they are given no number, Fermi level or mass.", "undoped_gap_eV": 2.135, "conduction_edge": {"shift_eV": 0.018, "weight_kept_percent": 99, "on_the_dopant_percent": 0.2}, "valence_edge": {"note": "It isn't well defined, since the dopant spreads its weight over levels that lie well apart.", "split_between": [{"shift_eV": -0.239, "weight_percent": 20}, {"shift_eV": 0.115, "weight_percent": 78}]}, "next_valleys": [{"band": "conduction", "at": "L", "from_the_edge_when_undoped_eV": 0.255, "change_eV": 0.001}], "valence_band_at_the_level_that_one_hole_for_each_dopant_would_reach": {"slope_over_the_undoped_band's": 0.81, "at_each_pair_of_k_points": [0.82, 0.79, 0.82, 0.82], "with_only_the_seven_nearest_put_down_to_the_array": 0.83, "with_the_array's_own_slowing": 0.66, "weight_kept_percent": 66, "on_the_dopant_percent": 16.0, "mostly_in_its_shell": "d", "on_the_replaced_atom_when_undoped_percent": 0.3}, "dopant's_own_levels": [{"shell": "d", "lies": "in the valence band", "mean_eV": -0.22, "range_eV": [-0.29, -0.15], "filled_percent": 100, "on_the_dopant_percent": 31}], "energies_looked_at_eV": [-1.0, 3.8]}, "no_result": {"HSE06": "It wasn't run in this cell."}}, "run_times": ["PBEsol relaxation of a doped cell in VASP, 6 runs (64 atoms): 323 to 572 s each on 16 vCPUs (AMD EPYC, Intel Xeon).", "r²SCAN relaxation of a doped cell in VASP, 3 runs (64 to 128 atoms): 1,679 to 7,455 s each on 32 vCPUs (AMD EPYC).", "r²SCAN bands of the doped cell in VASP, 2 runs (128 atoms): 4,564 to 5,566 s each on 32 vCPUs (AMD EPYC, Intel Xeon).", "r²SCAN relaxation of a doped cell in VASP (128 atoms): 4,866 s on 60 vCPUs (AMD EPYC).", "r²SCAN bands of the undoped cell in VASP (128 atoms): 4,540 s on 32 vCPUs (AMD EPYC).", "r²SCAN bands of the undoped cell with carriers in a uniform background in VASP (128 atoms): 3,368 s on 32 vCPUs (AMD EPYC).", "TASK bands of the doped cell in VASP (128 atoms): 31,682 s on 32 vCPUs (AMD EPYC).", "TASK bands of the undoped cell in VASP (128 atoms): 17,679 s on 32 vCPUs (AMD EPYC).", "TASK bands of the undoped cell with carriers in a uniform background in VASP (128 atoms): 21,939 s on 32 vCPUs (AMD EPYC).", "LAK bands of the doped cell in VASP (128 atoms): 13,326 s on 32 vCPUs (AMD EPYC).", "LAK bands of the undoped cell in VASP (128 atoms): 4,153 s on 32 vCPUs (AMD EPYC).", "LAK bands of the undoped cell with carriers in a uniform background in VASP (128 atoms): 3,407 s on 32 vCPUs (AMD EPYC).", "r²SCAN stress of the doped cell in VASP (128 atoms): 12,914 s on 60 vCPUs (AMD EPYC).", "r²SCAN stress of the undoped cell in VASP (128 atoms): 4,585 s on 60 vCPUs (Intel Xeon)."]}